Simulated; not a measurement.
{"formula": "YTiO3", "space_group": "Pnma", "property": "the electronic and static permittivities, Born charges and optical vibrations at Γ", "method": {"name": "the dielectric response, starting from the crystal as relaxed in PBE0", "program": "our DFT code", "run_in": "PBE0", "as_run": ["Our DFT code calculated the response to a field and the vibrations at Γ by perturbation theory in PBE0, for the relaxed crystal, in its magnetic order. The force constants come from a coarser k-mesh than usual, on which soft polar vibrations come out too soft."], "by_quantity": ["birefringence: PBE0, of the electrons alone, at long wavelengths; in size", "refractive index: PBE0, of the electrons alone, at long wavelengths"], "in_general": "Perturbation theory gives the electronic permittivity and, except in most magnets, the Born charges. Where it can't take the ground state's functional, another stands in. Harmonic vibrations give the ions' part. Against measurements, r²SCAN's electronic permittivity was typically 5% off (HSE06's 2%), at worst 31% high or 66% low, and the top frequency 3%. Across 120 crystals, r²SCAN's static permittivity was typically 4% off below 20, and 21% above. Our DFT code gives the electrons' response and force constants. A repeat uses VASP. Our own scripts take slopes where runs give only forces or Berry phases, impose symmetry and sum rules, find the modes, and apply Gonze and Lee's formulas."}, "notes": ["Our DFT code calculated the response to a field and the vibrations at Γ by perturbation theory in PBE0, for the relaxed crystal, in its magnetic order. The force constants come from a coarser k-mesh than usual, on which soft polar vibrations come out too soft."], "structure": {"cell": {"a": 5.703, "b": 7.586, "c": 5.318}, "sites": [["Y", "4c", 0.0742, 0.25, 0.4766], ["Ti", "4a", 0, 0, 0], ["O", "4c", 0.4562, 0.25, 0.6236], ["O", "8d", 0.1898, 0.5584, 0.6909]], "relaxed_in": "PBE0", "starting_structure": "a measured one from the Crystallography Open Database"}, "values": {"electronic_permittivity": 4.76, "static_permittivity": 19.6, "refractive_index": 2.182, "birefringence": 0.065, "lowest_optical_vibration_at_Γ_in_cm⁻¹": 110, "highest_vibration_at_Γ_without_the_longitudinal_shift_in_cm⁻¹": 679, "highest_vibration_at_Γ_with_the_longitudinal_shift_in_cm⁻¹": 697}, "notes_on_the_results": {"notes": ["Electronic permittivity ε∞, with the ions held: 4.84 along a, 4.58 along b and 4.86 along c, with a mean of 4.76. Well below the gap and above the vibrations, the mean gives a refractive index of 2.182, and the birefringence is 0.065.", "Born charges in e, as means over directions: Y +3.90, Ti +3.66 (principal values +3.16, +3.89 and +3.93), O1 −2.60 (principal values −3.37, −2.74 and −1.69), O2 −2.48 (principal values −3.27, −2.23 and −1.95).", "Static permittivity, with the ions free and the cell held: 16.6 along a, 23.7 along b and 18.6 along c, with a mean of 19.6. Of the 14.9 that the ions add to the mean, 3.32 comes from the vibration at 159 cm⁻¹ (kinetic energy 54% O, 32% Y and 15% Ti), 1.79 from that at 204 cm⁻¹ (44% Y, 33% O and 23% Ti) and 1.58 from that at 374 cm⁻¹ (51% Ti and 42% O). The lowest vibration that adds 0.1 or more is at 135 cm⁻¹ (73% Y and 20% Ti), and adds 0.15. The polar vibrations' mean frequency, weighted by what each adds and taken over inverse squares, is 233 cm⁻¹.", "Optical vibrations at Γ, without the longitudinal shift, run from 110 to 679 cm⁻¹, and number 57. The lowest one's kinetic energy is 76% Y and 17% O, and the highest one's 100% O. With the field that a long polar wave brings, the highest frequency in any direction is 697 cm⁻¹, and that vibration's kinetic energy is 74% O and 21% Ti."]}, "run_times": {"this_calculation": ["Our DFT code, PBE0 DFPT Γ-point phonons with their ground state (20 atoms, 24 k-points, spin-polarised): 23 min on 32 vCPUs (AMD EPYC).", "Our DFT code, PBE0 single point (20 atoms, 36 k-points, spin-polarised): 45 s on 16 vCPUs (AMD EPYC).", "Our DFT code, PBE0 DFPT permittivity and Born charges with their ground state (20 atoms, 36 k-points, spin-polarised): 19 min on 32 vCPUs (Intel Xeon).", "Together these used 23 vCPU-hours."]}}